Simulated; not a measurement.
{"formula": "Ca2AlNbO6", "space_group": "P2_1/c", "property": "formation and cohesive energy", "units": {"formation energy": "eV per atom", "cohesive energy": "eV per atom"}, "notes": ["These energies are for 0 K, without zero-point motion, and without spin–orbit coupling unless their method names it.", "The starting structure is a calculated one from the Open Quantum Materials Database, with 20 atoms in the primitive cell.", "A method without structure_from relaxed the crystal itself. Its time sums all of its runs on this crystal, with any search of magnetic orders. A method with structure_from starts from that ground state, whose runs its time leaves out, and so does one with relaxed_again_from, which then relaxes the crystal by its own method. Runs on elements and free atoms, which many crystals share, are mostly left out too. Machines differ, so like runs' times can differ severalfold. K-points are counted before symmetry."], "calculated": {"the local density approximation": [{"method": "LDA", "program": "dft", "notes": ["Its PAW files were made for PBE, and in tests two programs' LDA formation energies typically differed by 0.01 eV per atom, and by 0.02 in oxides."], "values": {"formation energy": -3.4}, "vCPU_hours": 0.15, "longest_run": "LDA single point (20 atoms, 48 k-points, spin-polarised): 27 s on 4 vCPUs (Intel Xeon)"}], "GGAs": [{"method": "BLYP", "program": "dft", "values": {"formation energy": -3.151}, "vCPU_hours": 0.19, "longest_run": "BLYP relaxation (20 atoms, 36 k-points, 8 steps): 58 s on 4 vCPUs (Intel Xeon)"}, {"method": "PBE", "program": "dft", "values": {"formation energy": -2.988}, "vCPU_hours": 0.1, "longest_run": "PBE single point (20 atoms, 200 k-points): 23 s on 4 vCPUs (Intel Xeon)"}, {"method": "PBEsol", "program": "dft", "values": {"formation energy": -3.095}, "vCPU_hours": 0.12, "longest_run": "PBEsol single point (20 atoms, 36 k-points, spin-polarised): 25 s on 4 vCPUs (Intel Xeon)"}, {"method": "revPBE", "program": "dft", "values": {"formation energy": -2.815}, "vCPU_hours": 0.17, "longest_run": "revPBE relaxation (20 atoms, 36 k-points, 8 steps): 68 s on 4 vCPUs (Intel Xeon)"}, {"method": "RPBE", "program": "dft", "values": {"formation energy": -2.795}, "vCPU_hours": 0.12, "longest_run": "RPBE single point (20 atoms, 36 k-points, spin-polarised): 24 s on 4 vCPUs (Intel Xeon)"}], "GGAs with dispersion forces": [{"method": "PBE+D3", "program": "dft", "values": {"formation energy": -3.086}, "vCPU_hours": 0.15, "longest_run": "PBE+D3 relaxation (20 atoms, 36 k-points, 7 steps): 45 s on 4 vCPUs (Intel Xeon)"}, {"method": "revPBE+D3", "program": "dft", "values": {"formation energy": -3.007}, "vCPU_hours": 0.092, "longest_run": "revPBE+D3 relaxation (20 atoms, 36 k-points, 6 steps): 20 s on 4 vCPUs (AMD EPYC)"}], "meta-GGAs": [{"method": "r²SCAN", "program": "dft", "values": {"formation energy": -3.287, "cohesive energy": 6.41}, "vCPU_hours": 0.18, "longest_run": "r²SCAN single point (20 atoms, 36 k-points, spin-polarised): 41 s on 4 vCPUs (Intel Xeon)"}, {"method": "r²SCAN+D3", "program": "dft", "values": {"formation energy": -3.337}, "vCPU_hours": 0.2, "longest_run": "r²SCAN+D3 single point (20 atoms, 36 k-points, spin-polarised): 40 s on 4 vCPUs (Intel Xeon)"}, {"method": "r²SCAN+D4", "program": "dft", "values": {"formation energy": -3.332}, "vCPU_hours": 0.21, "longest_run": "r²SCAN+D4 single point (20 atoms, 36 k-points, spin-polarised): 42 s on 4 vCPUs (Intel Xeon)"}, {"method": "r²SCAN+rVV10", "program": "dft", "values": {"formation energy": -3.349, "cohesive energy": 6.55}, "vCPU_hours": 0.36, "longest_run": "r²SCAN+rVV10 single point (20 atoms, 36 k-points, spin-polarised): 58 s on 4 vCPUs (Intel Xeon)"}], "hybrid functionals": [{"method": "B3LYP", "program": "dft", "values": {"formation energy": -3.298}, "vCPU_hours": 1.5, "longest_run": "B3LYP relaxation (20 atoms, 18 k-points, 6 steps): 2.6 min on 16 vCPUs (Intel Xeon)"}, {"method": "HSE06", "program": "dft", "values": {"formation energy": -3.1}, "vCPU_hours": 1.0, "longest_run": "HSE06 relaxation (20 atoms, 18 k-points, 5 steps): 2.3 min on 16 vCPUs (Intel Xeon)"}, {"method": "HSE06+D3", "program": "dft", "values": {"formation energy": -3.202}, "vCPU_hours": 1.3, "longest_run": "HSE06+D3 relaxation (20 atoms, 18 k-points, 5 steps): 2.5 min on 16 vCPUs (Intel Xeon)"}, {"method": "HSEsol", "program": "dft", "values": {"formation energy": -3.205}, "vCPU_hours": 1.3, "longest_run": "HSEsol relaxation (20 atoms, 18 k-points, 5 steps): 2.5 min on 16 vCPUs (AMD EPYC)"}, {"method": "PBE0", "program": "dft", "values": {"formation energy": -3.123}, "vCPU_hours": 1.5, "longest_run": "PBE0 relaxation (20 atoms, 18 k-points, 5 steps): 2.6 min on 16 vCPUs (AMD EPYC)"}, {"method": "r²SCAN0", "program": "dft", "values": {"formation energy": -3.324}, "vCPU_hours": 0.84, "longest_run": "r²SCAN0 relaxation (20 atoms, 18 k-points, 5 steps): 87 s on 16 vCPUs (AMD EPYC)"}, {"method": "r²SCANh", "program": "dft", "values": {"formation energy": -3.302}, "vCPU_hours": 1.6, "longest_run": "r²SCANh relaxation (20 atoms, 18 k-points, 4 steps): 4.5 min on 16 vCPUs (AMD EPYC)"}]}}